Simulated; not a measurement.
{"step": "TaCp2* → Ta(Cp)* + (Cp)*", "abbreviations": {"Cp": "cyclopentadienyl, C5H5"}, "face": "TaSi₂(10-12)", "about": "Part of a network of reactions for the thermal atomic layer deposition of TaSi2 on itself. The slab was cut from the crystal at rev-vdW-DF2's lattice (a = 4.800, c = 6.586 Å), and is 7.6 Å thick, with its lowest 52% of atoms held and Si outermost. In rev-vdW-DF2 it had the lowest surface energy of 24 endings of 6 low-index faces that aren't polar, each in its smallest cell, at chemical potentials midway between those of the film's equilibria with its two neighbouring solids. In rev-vdW-DF2's tests of this slab with Cl, CO and an adatom, a finer k-mesh than the energies' moved an energy of adsorption by up to 0.009 eV (0.6%), a wider cell (where the site was the same) by 0.01 eV (0.7%), and more held layers by 0.06 eV (3.8%), where the percentages are of those energies' mean size.", "method": "Plane-wave PAW DFT in our DFT code. rev-vdW-DF2 made the structures and vibrations, from starts that learned potentials proposed, and r²SCAN+rVV10, optB88-vdW and RPBE are single points on those structures. optB88-vdW is close kin to rev-vdW-DF2, so their agreement shows little, and RPBE has no dispersion, so it binds large fragments too weakly. A star marks what is adsorbed. Each fragment is alone in its cell on a clean face, where a film that grows is crowded and rough. Energies are electronic, with no zero-point energy unless they say so. The slab is Ta36Si80, with its lowest 60 atoms held, in a cell of 2.04 nm² by 25 Å, with a dipole correction. Its k-mesh is 2×2 shifted for structures and 2×2 shifted for energies, which are extrapolated from a Gaussian smearing of 0.2 eV. Each energy had a search for lower electronic states. rev-vdW-DF2's also tested for a magnet, and the other methods have spin only where it found one. Wavenumbers are with the slab held still, so by the reduced mass the stretch of a bond to one of its atoms is too low, by up to about half where that atom is much the lighter. Reactants and products are each at their lowest found, and apart, from runs that aren't among those timed here. Atoms count as bonded within 1.22 times the sum of their covalent radii plus 0.1 Å, and hollows of different stacking aren't told apart.", "search": "The learned potential PET-MAD began 32 scans, and refined the lowest, which it also tried at 24 other places. Another learned potential climbed from 32 copies of the lowest tops. A second search began from a low pose of TaCp2* that DFT had relaxed. DFT tried 4 of the lowest paths, and a lower one may exist. Moves between sites and conformers are taken to be faster than the step. One calculator jumped between all these structures, which is the likely cause of any warning on its trajectory's energy.", "known_errors": ["Against 15 barriers of small molecules on Ru, Rh, Ir and NiAl, derived from measurements (three are those of functionals that match molecular beams, one of them RPBE), the mean absolute error was 0.41 eV (46% of the mean size) in rev-vdW-DF2, 0.50 (55%) in r²SCAN+rVV10, 0.35 (39%) in optB88-vdW and 0.16 (18%) in RPBE. On average rev-vdW-DF2 put the 7 from the gas 0.56 eV (77%) too low, the 5 splittings on the surface 0.29 eV (31%) too low and the 3 recombinations 0.28 eV (22%) too high. In rev-vdW-DF2, 29 differences between them of over 0.2 eV (0.87 on average) were 58% off, and 86% had the right sign. So rev-vdW-DF2 missed our pass mark (0.2 eV and 25%, with differences under 50% off and 85% right in sign). RPBE met it. Trends between faces are barely tested. No measured case had a halogen, a precursor or a large ligand, or was on Mo or a silicide.", "In all 26 whole reactions that were checked against tabulated enthalpies (of metal halides, carbonyls and RuO₄), all four methods put the way from the gaseous precursor to the film too far uphill, by a mean 1.6 to 1.9 eV a molecule (47% to 57% of the mean size). Their spread doesn't show this error, and how it's shared among the steps is unknown.", "A random 162 steps were searched again on PET-MAD alone, about three times as hard and from another seed. In rev-vdW-DF2 its top was over 0.1 eV lower (about 14% of a typical barrier) in 24, and that much higher in 11. Only 10 of the lower ones were converged saddles that lead to the products, and those were at most 0.5 eV lower.", "As a test of the program alone, VASP made r²SCAN+rVV10 single points on the same structures for 1099 steps of smaller fragments without spin. Its barriers differed from our DFT code's by a mean 0.004 eV (0.6% of their mean size), and by at most 0.03."], "outcome": "The top is a saddle that was converged on DFT's forces, with a negative curvature along its mode. DFT relaxations from its two sides gave the structures before and after it. Those could stop at 0.05 eV/Å, so either may be a shelf and no true minimum.", "top_above_the_reactants_eV": {"rev-vdW-DF2": 0.37, "r²SCAN+rVV10": 0.21, "optB88-vdW": 0.41, "RPBE": 0.49, "range": "0.28 eV, 76% of their mean size (0.20 eV without RPBE)"}, "reaction_energy_eV": {"rev-vdW-DF2": -1.14, "r²SCAN+rVV10": -1.27, "optB88-vdW": -1.05, "RPBE": -1.29, "range": "0.24 eV, 20% of their mean size (0.22 eV without RPBE)", "signs": "agree"}, "rates": {"about": "By transition-state theory, at kT/h over the highest in free energy of the top and the two sides, with no tunnelling, diffusion or count of equivalent paths. Where two fragments meet, a constant is per site, and is to be multiplied by both coverages. The adsorbate's atoms vibrate harmonically on a rigid slab, with imaginary modes and those under 50 cm⁻¹ raised to that, which understates the entropy of what is loosely bound.", "°C": [200, 300, 400], "forward": {"rev-vdW-DF2_zero_point_change_to_the_top_eV": -0.03, "rev-vdW-DF2_prefactor_over_the_top_at_300_°C_per_s": "4.9e+12", "log10_rate_constant_per_s": {"rev-vdW-DF2": [9.0, 9.7, 10.2], "r²SCAN+rVV10": [10.7, 11.1, 11.3], "optB88-vdW": [8.5, 9.3, 9.8], "RPBE": [7.7, 8.6, 9.3], "range": [3.0, 2.5, 2.0], "range_without_RPBE": [2.2, 1.8, 1.5]}}, "backward": {"rev-vdW-DF2_zero_point_change_to_the_top_eV": -0.05, "rev-vdW-DF2_prefactor_over_the_top_at_300_°C_per_s": "2.1e+12", "log10_rate_constant_per_s": {"rev-vdW-DF2": [-3.2, -0.5, 1.4], "r²SCAN+rVV10": [-3.0, -0.3, 1.6], "optB88-vdW": [-2.7, -0.1, 1.8], "RPBE": [-6.1, -2.8, -0.6], "range": [3.4, 2.7, 2.4], "range_without_RPBE": [0.5, 0.4, 0.4]}}}, "in_rev-vdW-DF2": {"apart": {"TaCp2*": "Ta to 4 Si and 1 Ta; C to 1 Ta; H to 1 Ta", "Ta(Cp)*": "Ta to 5 Si and 2 Ta", "(Cp)*": "C to 1 Ta (×2); C to 1 Si"}, "along_the_path": {"before": {"eV_against_the_top_on_the_structures_mesh": -0.08, "parting_Ta1–C16_Å": 2.38, "bonded": "Ta to 4 Si and 1 Ta; C to 1 Ta (×2); H to 1 Ta; C to 1 Si"}, "top": {"eV_against_the_top_on_the_structures_mesh": 0.0, "parting_Ta1–C16_Å": 2.75, "bonded": "Ta to 4 Si and 1 Ta; C to 1 Ta (×2); C to 1 Si"}, "after": {"eV_against_the_top_on_the_structures_mesh": -0.68, "parting_Ta1–C16_Å": 3.28, "bonded": "Ta to 4 Si and 1 Ta; C to 1 Si and 1 Ta; C to 1 Ta; C to 1 Si"}}, "at_the_top": {"bonds_to_the_slab_Å": {"Ta1–Si(s)": [2.54, 2.61, 2.71, 2.86], "Ta1–Ta(s)": [2.9], "C14–Ta(s)": [2.66], "C16–Ta(s)": [2.56], "C18–Si(s)": [2.0]}, "own_bonds_Å": {"Ta1–C2": 2.45, "Ta1–C4": 2.4, "C2–C4": 1.42, "Ta1–C6": 2.36, "C4–C6": 1.43, "Ta1–C8": 2.39, "C6–C8": 1.43, "Ta1–C10": 2.44, "C2–C10": 1.42, "C8–C10": 1.43, "C12–C14": 1.45, "Ta1–C16": 2.75, "C14–C16": 1.41, "Ta1–H17": 2.01, "C16–C18": 1.49, "C12–C20": 1.37, "C18–C20": 1.46}, "bader_charge_e": -0.05, "bader_charges_e": {"Ta1": 1.15, "C2": -0.12, "C4": -0.15, "C6": -0.16, "C8": -0.16, "C10": -0.15, "C12": -0.03, "C14": -0.13, "C16": -0.27, "C18": -0.5, "C20": -0.03}, "work_function_eV": {"clean": 4.95, "with_it": 4.16}, "d_band_centre_of_the_bonded_atoms_when_clean_eV": 0.62, "largest_move_of_a_slab_atom_Å": 1.0, "wavenumbers_cm-1": "167i 49 58 73 97 103 115 127 146 151 239 289 301 318 324 408 570 585 590 616 715 751 772 776 792 807 813 816 826 861 878 897 900 934 988 992 995 1020 1044 1053 1085 1100 1121 1232 1241 1242 1335 1344 1350 1378 1407 1411 1488 2700 2999 3113 3117 3122 3133 3137 3147 3154 3165", "structure_Å": "Ta1 0.00 0.00 1.09; C2 -0.21 -0.60 3.46; H3 -0.86 -1.41 3.77; C4 -0.60 0.75 3.29; H5 -1.59 1.17 3.49; C6 0.54 1.49 2.84; H7 0.60 2.56 2.68; C8 1.64 0.57 2.74; H9 2.67 0.83 2.54; C10 1.16 -0.73 3.11; H11 1.74 -1.64 3.12; C12 -3.56 -2.83 2.60; H13 -4.52 -2.83 3.12; C14 -3.02 -1.69 1.90; H15 -3.41 -0.68 1.96; C16 -1.78 -2.08 1.37; H17 -1.06 -1.65 0.63; C18 -1.57 -3.53 1.64; H19 -0.57 -3.89 1.90; C20 -2.72 -3.90 2.47; H21 -2.88 -4.90 2.87; Si(s) -0.53 -0.40 -1.53; Ta(s) 0.24 2.18 -0.80; Si(s) 1.32 -1.95 -0.53; Si(s) 2.15 0.55 -0.13; Si(s) -2.14 1.06 0.03; Ta(s) -3.04 -1.40 -0.75; Si(s) -1.77 -3.97 -0.30"}}, "notes": ["Whatever has over nine atoms other than H is in a wider cell than the rest. Each energy is taken against its own cell's clean slab."], "notes_on_the_results": {"doubts": ["The top moves an atom of the slab by 1.0 Å, so it doesn't simply lie on the face as that was cut."]}, "run_times": ["a search for a fragment's poses with the learned potential PET-MAD (137 atoms): 1,370 s on 16 vCPUs (Intel Xeon).", "a search for a step's saddles with the learned potential PET-MAD, 2 runs (137 atoms): 3,196 to 3,694 s each on 16 vCPUs (AMD EPYC, Intel Xeon).", "rev-vdW-DF2 search for a saddle and its ends in our DFT code, with the learned potential PET-MAD choosing the steps, 3 runs (137 atoms): 1,661 to 2,246 s each on 16 vCPUs (AMD EPYC, Intel Xeon).", "rev-vdW-DF2 relaxation of a slab in our DFT code (116 atoms): 125 s on 16 vCPUs (AMD EPYC).", "rev-vdW-DF2 single point on a slab in our DFT code, with a search for lower electronic states, 3 runs (116 to 137 atoms): 76 to 691 s each on 16 vCPUs (AMD EPYC, Intel Xeon).", "r²SCAN+rVV10 single point on a slab in our DFT code, with a search for lower electronic states, 2 runs (116 to 137 atoms): 307 to 623 s each on 16 vCPUs (AMD EPYC, Intel Xeon).", "optB88-vdW single point on a slab in our DFT code, with a search for lower electronic states, 2 runs (116 to 137 atoms): 67 to 172 s each on 16 vCPUs (AMD EPYC, Intel Xeon).", "RPBE single point on a slab in our DFT code, with a search for lower electronic states, 2 runs (116 to 137 atoms): 66 to 96 s each on 16 vCPUs (AMD EPYC).", "searches for saddles and their ends with a learned potential, and not DFT (137 atoms): 40 s on one shared H100.", "rev-vdW-DF2 force constants of an adsorbate by finite differences in our DFT code, 4 runs (137 atoms): 1,719 to 4,233 s each on 16 vCPUs (AMD EPYC, Intel Xeon)."]}